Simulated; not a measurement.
{"what": "The passage of one Ti atom through monolayer 1H-NbS₂ with no defect.", "series": ["Metals through monolayer 1H-NbS₂ with no defect (the metal changes)", "Ti through openings in monolayer 1H-NbS₂ (the opening changes)", "Ti through sheets with no defect (the sheet changes)"], "method": "Plane-wave PAW DFT in our DFT code, with a smooth cutoff about 360 eV, Gaussian smearing of 0.1 eV, a dipole correction and a search for lower electronic states at each minimum and top. Structures, and every value that names no other method, are from rev-vdW-DF2 on a shifted 2×2 k-mesh, at its own lattice constant. The values of r²SCAN+rVV10, RPBE are single points at those structures, and not their own minima or saddles. RPBE has no dispersion. In our tests r²SCAN+rVV10 made cells of this sheet magnetic with no guest, which is probably false and makes that method's values noisy. Each value under energies includes the change that rev-vdW-DF2 gave on a shifted 4×4 k-mesh. The periodic cell is neutral, with one guest, and the sheet free-standing, with no substrate, metal film or field. Energies are static, with no zero-point or thermal terms, and with collinear spin and no spin–orbit coupling.", "search": "The learned potential PET-MAD-S 1.6 proposed the structures: it dropped the atom on up to ten spots of each face (or of one, where they're alike) and put it at 16 random places in the sheet, all within 2.5 Å of the cell's middle, and relaxed 10 ways through, of which 2 had their minima relaxed in DFT. The minima and tops given here were then relaxed in rev-vdW-DF2, with every atom free and the cell fixed, the tops by a climbing elastic band. The atom was also dropped on any of the usual sites that those lacked in rev-vdW-DF2 itself. The path is the lowest over all those hops, which may be joined through copies by symmetry. Hops that looked far lower than the highest weren't climbed. No path was tried on which the atom stays behind in place of one of the sheet's, so a lower route may exist.", "lab_check": "The barriers are unchecked, as we found no measured one for a metal's passage through a known opening. Against related measurements, mostly on supported sheets or bulk crystals, r²SCAN+rVV10 missed two of our marks. Taking a top under the free atom's energy plus 0.3 eV as passable, it gave 4 of 5 reported outcomes (3 of them inferred with DFT's help), but not the only one that was blocked, Au at bilayer silica. For K on graphene it gave a binding 46% (0.46 eV) stronger, and a height just over 7% lower, than those on graphite, against marks of 25% and 7%. It met our marks on 6 bond lengths in graphene's holes (1.2% off on average; 4 are EXAFS fits of N-doped carbon powders) and on adatoms' sites and magnetism (5 of 6 right, but not Co's site).", "known_errors": "The search can miss a lower path or minimum. A second one, with other random starts and twice the effort, moved 5 of 58 random cases' barriers by over 0.1 eV: one down by 0.4 eV (53%), and four up by 8 to 14%. Another learned potential led DFT to a barrier over 0.1 eV lower in 2 of 27 (by 4 to 5%), and to such a deeper minimum in 1 of 28 (by 7% of its binding). Cells about twice as large moved 10 barriers by 0.05 eV on average (1.5% of their mean, but 45% of the smallest), and their binding energies by up to 7%, though the cases that depend most on the k-mesh weren't among them. In 4 cases VASP, on the same structures, differed by up to 0.02 eV in the barrier (at most 8%) and up to 0.13 eV in the binding energy (29% of that one).", "definitions": "A minimum counts if the guest has pulled none of the sheet's atoms from its place, or else only where no other was found. A landing is the lowest such one that an atom dropped from that side relaxed into, which can lie within the sheet, or at which the proposed paths stopped at over 2.1 Å from the middle on that side, if the way from there has the same top. A barrier is the path's top over that landing, so it leaves out the energy to get away again afterwards. The binding energy is the free atom's and the empty sheet's, less that of the deepest minimum that counts, which needn't lie on the path. A height is over the sheet's middle plane, as that lies about the atom. The solid metal is hcp Ti.", "empty_sheet": {"cell": "Nb16S32", "unstrained_lattice_constant_A": 3.332, "faces_are_alike": true, "widest_straight_channel_radius_to_the_nuclei_A": 1.91, "cell_moment_muB": {"rev-vdW-DF2": 0.0, "r²SCAN+rVV10": 0.0, "RPBE": 0.03}, "work_function_of_the_upper_face_eV": 6.26}, "free_atom_moment_muB": {"rev-vdW-DF2": 3.47, "r²SCAN+rVV10": 4.0, "RPBE": 3.67}, "energies": {"barrier_from_above_eV": {"rev-vdW-DF2": 3.21, "r²SCAN+rVV10": 3.45, "RPBE": 3.23}, "binding_energy_eV": {"rev-vdW-DF2": 7.05, "r²SCAN+rVV10": 6.16, "RPBE": 6.26}, "top_over_the_free_atom_eV": {"rev-vdW-DF2": -3.84, "r²SCAN+rVV10": -2.7, "RPBE": -3.03}, "deepest_minimum_over_the_solid_metal_eV": {"rev-vdW-DF2": -1.67}, "top_over_the_solid_metal_eV": {"rev-vdW-DF2": 1.54}}, "agreement": {"barrier_from_above": "The 3 functionals span 0.24 eV (7% of rev-vdW-DF2's value), and agree on the sign.", "binding_energy": "The 3 functionals span 0.89 eV (13% of rev-vdW-DF2's value), and agree on the sign.", "top_over_the_free_atom": "The 3 functionals span 1.14 eV (30% of rev-vdW-DF2's value), and agree on the sign."}, "rates": {"about": "log₁₀ of the passages a second of an atom at the upper landing, by Arrhenius's law with an assumed, and not calculated, attempt frequency of 10¹³ per second. It leaves out getting away on the far side, and the atom's leaving by easier ways.", "at_100_C": {"rev-vdW-DF2": -30.4, "r²SCAN+rVV10": -33.6, "RPBE": -30.6, "spread_in_decades": 3.2}, "at_400_C": {"rev-vdW-DF2": -11.0, "r²SCAN+rVV10": -12.8, "RPBE": -11.2, "spread_in_decades": 1.8}}, "landing_from_above": {"height_A": 2.3, "nearest_neighbours_A": {"S": [2.23, 2.23, 2.23], "Nb": [3.01, 3.01, 3.02]}, "guest_hirshfeld_moment_muB": 0.0, "guest_bader_charge_e": 1.39, "largest_move_of_a_sheet_atom_A": 0.21, "cell_moment_muB": {"rev-vdW-DF2": 0.0, "r²SCAN+rVV10": 1.49, "RPBE": 1.26}, "work_function_of_the_upper_face_eV": 5.42}, "top_of_the_path": {"height_A": -0.96, "nearest_neighbours_A": {"S": [2.24, 2.3, 2.39, 2.46], "Nb": [2.67, 2.84, 3.07, 3.37]}, "guest_hirshfeld_moment_muB": 0.0, "guest_bader_charge_e": 1.45, "sheet_bonds_opened": ["Nb–S from 2.49 to 4.66 Å", "Nb–S from 2.49 to 3.40 Å"], "sheet_bonds_made": ["Nb–S from 4.14 to 2.78 Å"], "largest_move_of_a_sheet_atom_A": 1.22, "cell_moment_muB": {"rev-vdW-DF2": 0.0, "r²SCAN+rVV10": 0.89, "RPBE": 0.0}, "work_function_of_the_upper_face_eV": 5.91, "energy_of_bending_the_sheet_alone_eV": 5.05}, "path": {"about": "From above to below, in rev-vdW-DF2, without the finer mesh. Energies count from the landing from above, and the images' include the smearing's entropy.", "steps": [{"minimum_eV": 0.0, "height_A": 2.3, "nearest_neighbours_A": {"S": [2.23, 2.23, 2.23], "Nb": [3.01, 3.01, 3.02]}}, {"hop": "not climbed, as it looked far lower than the highest"}, {"minimum_eV": 0.96, "height_A": 2.7, "nearest_neighbours_A": {"S": [2.27, 2.27, 2.27], "Nb": [2.74]}}, {"hop": "not climbed, as it looked far lower than the highest"}, {"minimum_eV": 1.4, "height_A": 0.71, "nearest_neighbours_A": {"S": [2.27, 2.29, 2.34, 2.5, 2.61], "Nb": [2.85, 2.98, 3.07]}}, {"hop": "climbed", "top_eV": 3.26, "images_height_A": [0.71, 0.52, 0.27, 0.1, -0.24, -0.6, -0.96, -1.37, -1.41], "images_eV": [1.41, 1.99, 2.48, 2.6, 3.12, 2.97, 3.26, 1.92, 1.43], "images_cell_moment_muB": [0, 0, 0, 0, 0, 0, 0, 0, 0], "its_dips_relaxed": [{"minimum_eV": 2.96, "height_A": -0.65, "nearest_neighbours_A": {"S": [2.25, 2.31, 2.35, 2.52, 2.59], "Nb": [2.75, 2.84, 2.98, 3.28]}}]}, {"minimum_eV": 1.43, "height_A": -1.41, "nearest_neighbours_A": {"S": [2.21, 2.29, 2.47, 2.5, 2.74], "Nb": [2.77, 2.83, 3.34, 3.37]}}, {"hop": "not climbed, as it looked far lower than the highest"}, {"minimum_eV": 0.0, "height_A": -2.3, "nearest_neighbours_A": {"S": [2.23, 2.23, 2.23], "Nb": [3.01, 3.01, 3.02]}}], "higher_paths_tops_eV": [3.55]}, "structures": {"about": "Cartesian positions in Å, from rev-vdW-DF2, of the guest and of 24 of the sheet's atoms about its way.", "cell": [[13.329, 0.0, 0.0], [-6.664, 11.543, 0.0], [0.0, 0.0, 17.0]], "empty": ["Nb 0.02 1.92 0.00", "S 1.66 0.96 1.58", "S 1.66 0.96 -1.58", "Nb -1.67 4.81 0.00", "S -0.01 3.85 1.56", "S -0.01 3.85 -1.56", "Nb 1.66 -0.95 0.00", "S 3.32 -1.92 1.56", "S 3.32 -1.92 -1.56", "Nb 3.31 1.93 0.00", "S -5.00 0.96 1.58", "S -5.00 0.96 -1.58", "Nb -5.00 -0.96 0.00", "S -3.34 -1.92 1.56", "S -3.34 -1.92 -1.56", "Nb -3.35 1.93 0.00", "S -1.67 0.96 1.55", "S -1.67 0.96 -1.55", "S -3.33 3.85 1.58", "S -3.33 3.85 -1.58", "Nb -0.02 -3.84 0.00", "Nb -1.66 -0.98 0.00", "S 0.00 -1.92 1.57", "S 0.00 -1.92 -1.57"], "landing_from_above": ["Ti 0.00 0.00 2.37", "Nb 0.00 1.95 0.08", "S 1.83 1.05 1.66", "S 1.64 0.95 -1.48", "Nb -1.67 4.79 0.00", "S 0.00 3.88 1.60", "S 0.00 3.82 -1.54", "Nb 1.69 -0.98 0.07", "S 3.36 -1.94 1.60", "S 3.31 -1.91 -1.54", "Nb 3.38 1.95 -0.03", "S -5.05 0.98 1.52", "S -5.00 0.95 -1.60", "Nb -4.98 -0.95 0.00", "S -3.36 -1.94 1.60", "S -3.31 -1.91 -1.54", "Nb -3.38 1.95 -0.04", "S -1.83 1.06 1.65", "S -1.64 0.95 -1.48", "S -3.37 3.88 1.52", "S -3.32 3.85 -1.60", "Nb 0.00 -3.91 -0.03", "Nb -1.69 -0.98 0.07", "S 0.00 -2.11 1.65", "S 0.00 -1.90 -1.48"], "top_of_the_path": ["Ti -0.45 0.44 -1.01", "Nb 0.51 2.16 1.03", "S 2.09 0.84 2.14", "S 1.77 1.06 -1.01", "Nb -1.67 4.81 0.11", "S -0.07 4.17 2.02", "S -0.03 3.46 -1.12", "Nb 1.89 -1.06 0.29", "S 3.50 -2.00 1.76", "S 3.39 -1.82 -1.43", "Nb 3.52 2.03 0.33", "S -4.85 0.92 1.32", "S -5.23 0.97 -1.78", "Nb -5.12 -0.99 -0.26", "S -3.33 -1.91 1.12", "S -3.98 -2.30 -2.03", "Nb -3.42 1.93 -0.41", "S -1.59 1.06 1.00", "S -2.30 0.47 -2.28", "S -3.37 3.72 1.43", "S -3.29 3.93 -1.69", "Nb 0.19 -3.77 -0.03", "Nb -1.99 -1.74 -0.89", "S -0.31 -1.61 1.16", "S 0.36 -1.76 -1.74"]}, "run_times": ["relaxation with rev-vdW-DF2 in our DFT code (3 atoms): 11 s on 8 vCPUs (AMD EPYC).", "starting structures, relaxed by the learned potential PET-MAD-S 1.6 (48 atoms): 43 s on 4 vCPUs (AMD EPYC).", "rev-vdW-DF2 relaxations in our DFT code, with searches for lower electronic states, 12 runs (48 to 49 atoms): 61 to 323 s each on 16 vCPUs (AMD EPYC).", "a search for resting places and paths, by the learned potential PET-MAD-S 1.6 (49 atoms): 875 s on 8 vCPUs (AMD EPYC).", "rev-vdW-DF2 climbing elastic band in our DFT code, with a search for lower electronic states at its top, 3 runs (49 atoms): 314 to 565 s each on 16 vCPUs (AMD EPYC).", "single points in our DFT code, with searches for lower electronic states, by rev-vdW-DF2, r²SCAN+rVV10, RPBE, 4 runs (1 to 49 atoms): 110 to 1,785 s each on 16 vCPUs (AMD EPYC, Intel Xeon).", "single points in our DFT code, with searches for lower electronic states, by rev-vdW-DF2 (48 atoms): 167 s on 16 vCPUs (AMD EPYC).", "rev-vdW-DF2 single points of the free atom in our DFT code, from 2 starts of its spin, with searches for lower electronic states (1 atoms): 129 s on 8 vCPUs (Intel Xeon).", "r²SCAN+rVV10 single points of the free atom in our DFT code, from 2 starts of its spin, with searches for lower electronic states (1 atoms): 223 s on 8 vCPUs (Intel Xeon).", "RPBE single points of the free atom in our DFT code, from 2 starts of its spin, with searches for lower electronic states (1 atoms): 143 s on 8 vCPUs (Intel Xeon).", "rev-vdW-DF2 relaxation of the solid metal in our DFT code (2 atoms): 12 s on 8 vCPUs (AMD EPYC)."]}